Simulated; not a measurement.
{"formula": "NdB6", "space_group": "Pm-3m", "property": "relaxed structure and ground state", "method": {"name": "PBEsol", "program": "VASP 6.6.1", "in_general": "The crystal is relaxed with density functional theory in VASP, a plane-wave PAW code, using PBEsol, a GGA functional, with spin. DFT starts from a learned potential's guess (PET-MAD or PET-OMat) where that lies near the starting structure, and from the starting structure too where the guess goes far. A few collinear magnetic orders are tried wherever a moment survives, and the relaxation keeps the starting symmetry unless such an order lowers it. All this is at 0 K, for perfectly ordered crystals, without zero-point energy, spin–orbit coupling, a Hubbard U or long-range dispersion forces. VASP gives the energies, forces and stresses, and our own optimiser moves the atoms and the cell, with the stress corrected for the finite cutoff.", "caveats": ["Holding 4f in the core can leave false steps in formation energy against La and Lu, which keep it in the valence. We haven't measured them in PBEsol. A frozen 4f shell overstates the lanthanides' contraction. In our r²SCAN tests against measured cells, insulators' volumes were typically 2% too large with Pr or Nd and 1 to 2% too small with Dy to Tm, against 0.5% too large with Y, La or Lu.", "Our PAW files hold the 4f electrons of Nd in the core, as those of a trivalent ion, so its 4f moments and levels are left out unless a method treats that shell by name."]}, "notes": ["Nd is calculated as trivalent, with its 4f electrons held in the core, so their moment and levels are left out.", "Holding 4f in the core can leave false steps in formation energy against La and Lu, which keep it in the valence. We haven't measured them in PBEsol. A frozen 4f shell overstates the lanthanides' contraction. In our r²SCAN tests against measured cells, insulators' volumes were typically 2% too large with Pr or Nd and 1 to 2% too small with Dy to Tm, against 0.5% too large with Y, La or Lu."], "values": {"volume_Å3_per_atom": 9.91, "density_g_per_cm3": 5.01, "formation_energy_eV_per_atom": -0.475, "band_gap_eV": 0.0, "magnetic_order_without_4f_moments": "none"}, "structure": {"cell": {"a": 4.109}, "sites": [["Nd", "1a", 0, 0, 0], ["B", "6f", 0.1995, 0.5, 0.5]], "relaxed_in": "PBEsol", "starting_structure": "a measured one from the Crystallography Open Database", "before_relaxation": {"space_group": "Pm-3m", "cell": {"a": 4.128}, "sites": [["Nd", "1a", 0, 0, 0], ["B", "6f", 0.207, 0.5, 0.5]]}}, "measured": ["Measured at an unlisted temperature: a = 4.128 Å (Blum and Bertaut, Acta Crystallographica 7, 81, 1954; COD 2311004). The relaxed volume is 1.4% smaller. In the measured cell, the relaxed fractional coordinates put every atom within 0.04 Å of its measured place."], "notes_on_the_results": {"notes": ["Relaxed NdB₆: space group Pm-3m, 7 atoms in the primitive cell, 9.91 Å³ per atom, 5.01 g/cm³", "Neighbours: Nd has 24 B at 3.02 Å. B has 5 B (1 at 1.64 and 4 at 1.75 Å) and 4 Nd at 3.02 Å.", "Formation energy: −0.475 eV per atom, from double hcp Nd (space group P6_3/mmc) and α-rhombohedral B (space group R-3m).", "Magnetism: no moments survive from a start with parallel spins. Nd's 4f moment is left out, since its 4f electrons are held in the core.", "Band gap (PBEsol): none, so it is a metal. The density of states at the Fermi level, averaged over about 0.1 eV, is 0.11 per eV per atom."]}, "run_times": {"this_calculation": ["VASP, PBEsol single point, 2 runs (7 atoms): 7 s (5×5×5 k-mesh, spin-polarised, light settings) and 7 s (686 k-points) on 16 vCPUs.", "The learned potential PET-OMat, finite-difference Hessian to precondition DFT's relaxation (7 atoms): 13 s on 4 vCPUs (AMD EPYC).", "VASP, PBEsol relaxation (7 atoms, 250 k-points, 3 steps): 18 s on 16 vCPUs (AMD EPYC).", "VASP, PBEsol single point with band energies (7 atoms, 686 k-points, bands at 78 k-points): 17 s on 16 vCPUs (AMD EPYC).", "Together these used 14 vCPU-minutes."]}}